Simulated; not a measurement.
{"formula": "Tl2MnNpTe4", "space_group": "P2/m", "property": "orbital make-up of the electronic states", "method": {"name": "r²SCAN+rVV10, with Löwdin's projections of the states", "program": "our DFT code", "known_error": "In our tests on 61 crystals, our DFT code and VASP agreed within 0.05 eV on a centre and 1 point on a share nine times in ten, but another choice of orbitals often changes a share by 10 to 60% of itself, and typically moves a centre by 0.1 eV, or by 0.3 for an early metal's d and 0.7 for a metal's p."}, "notes": ["Our DFT code projects the states on free atoms' orbitals, made orthogonal by Löwdin's method, and our own script averages over energy, so counts and shares are approximate.", "A shell's centre is the mean energy of the middle 80% of its filled states, over all its element's atoms, and its marks are the means around their 10% and 90% points. Its count includes its share of the bonds, so a formally empty shell has one too.", "Energies are from the Fermi level, and states are counted down to −12 eV, or −17 for Tl 6s, Tl 6p, Np 6d, Te 5s and Te 5p. A shell may have gaps between its marks, so its centre is a mean and needn't be a level. Weight in a distant band can pull a mark far out, and the centre too.", "In reality the 5f states of Np are much changed by spin–orbit coupling and by correlation, which are left out, so their figures are only a rough guide.", "Densities of states are of both spins, and are converged to about 5%, except beside narrow peaks and in dips. Those at the Fermi level are averaged over about 0.1 eV, so beside a steep edge they take in its tail.", "The rest of the states lies in shells that aren't named, such as most elements' outer s, or in no orbital, as between the atoms. Most metals' empty p shells aren't projected on, so their neighbours' counts and shares take in part of that weight.", "The d shell of Np is wide enough to take in part of the neighbours' states, so its weight in the filled states and at the Fermi level can be too high.", "These states are calculated without spin–orbit coupling, which would split Te 5p and Tl 6p.", "The remaining notes are on the crystal's structure and ground state.", "A partly filled 5f shell has several states in r²SCAN, and a calculation can end in one that is up to 0.1 eV per atom above the lowest, with another gap and another ranking of the magnetic orders. In our tests, r²SCAN's volumes for metals with moments on uranium, plutonium or americium ran from 6% too small to 15% too large.", "The ground state's moments on neptunium are the spins alone, without the orbital moments that spin–orbit coupling brings. The real moments on neptunium, and their order, may be quite different, and in many such metals they vanish.", "DFT can miss strong correlation in the 5f bands of neptunium, so the real states at the Fermi level may be quite different.", "r²SCAN+rVV10 can give a metal moments that are too large, or that the real one lacks, and can choose the wrong order."], "caution": "The crystal's structure or ground state is in some doubt; see the notes after the results.", "values": {"filled_shells": {"Tl 6s": {"electrons_per_atom": 1.9, "centre_eV": -5.14, "lower_mark_eV": -6.4, "upper_mark_eV": -1.4}, "Tl 6p": {"electrons_per_atom": 1.1, "centre_eV": null, "lower_mark_eV": null, "upper_mark_eV": -1.3}, "Mn 3d": {"electrons_per_atom": 5.4, "centre_eV": -3.55, "lower_mark_eV": -4.1, "upper_mark_eV": -1.8}, "Np 6d": {"electrons_per_atom": 2.3, "centre_eV": null, "lower_mark_eV": null, "upper_mark_eV": -1.3}, "Np 5f": {"electrons_per_atom": 4.0, "centre_eV": -1.43, "lower_mark_eV": -2.1, "upper_mark_eV": -0.8}, "Te 5s": {"electrons_per_atom": 1.7, "centre_eV": -10.93, "lower_mark_eV": -11.8, "upper_mark_eV": -8.9}, "Te 5p": {"electrons_per_atom": 4.5, "centre_eV": -2.44, "lower_mark_eV": -4.5, "upper_mark_eV": -1.0}}, "states_at_the_fermi_level_per_eV_per_atom": 0.15, "mean_states_per_eV_per_atom_in_ranges_from_the_fermi_level": {"−1.5 to 0 eV": 0.66, "−0.3 to 0 eV": 0.19, "0 to 0.3 eV": 0.45, "0 to 1.5 eV": 0.58}, "shares_at_the_fermi_level_percent": {"Np 5f": 54, "Te 5p": 32, "Mn 3d": 4, "Np 6d": 3, "Tl 6s": 3, "Tl 6p": 2, "Te 5s": 1, "the rest": 2}, "states_at_the_fermi_level_per_eV_per_atom_of_its_element": {"Tl 6s": 0.017, "Tl 6p": 0.015, "Mn 3d": 0.044, "Np 6d": 0.034, "Np 5f": 0.65, "Te 5s": 0.002, "Te 5p": 0.098}}, "structure": {"cell": {"a": 7.396, "b": 4.347, "c": 8.438, "beta": 107.21}, "sites": [["Tl", "1a", 0, 0, 0], ["Tl", "1e", 0.5, 0.5, 0], ["Mn", "1f", 0, 0.5, 0.5], ["Np", "1g", 0.5, 0, 0.5], ["Te", "2m", 0.2246, 0, 0.7028], ["Te", "2n", 0.2533, 0.5, 0.2854]], "relaxed_in": "r²SCAN+rVV10", "starting_structure": "a calculated one from the Alexandria database"}, "ground_state": {"method": "r²SCAN+rVV10", "program": "our DFT code", "energy_above_hull_meV_per_atom": 51, "magnetic_order": "ferromagnetic"}, "notes_on_the_results": {"notes": ["Part of Tl 6p lies far down, among the s bands, which pull its lower mark down to −11.1 eV, and can pull its centre too, which comes out at −4.31 eV, so neither is given as a value.", "Part of Np 6d lies far down, among the s bands, which pull its lower mark down to −10.9 eV, and can pull its centre too, which comes out at −3.66 eV, so neither is given as a value.", "Within 1.5 eV of the Fermi level the density of states, per eV and atom and averaged over about 0.1 eV, is highest (1.49) at −1.35 eV. Within 1.5 eV of the Fermi level it is lowest (0.10) at +1.05 eV.", "The remaining notes are on the crystal's structure and ground state.", "The gap depends on the magnetic order: on the k-points of the final runs in r²SCAN+rVV10, an order with opposed spins at +6.5 meV per Mn or Np atom has a gap of about 0.3 eV, where the given order has none.", "The ground state's bands, in r²SCAN+rVV10, touch or overlap only slightly, and that functional can close a real gap.", "Spin–orbit coupling takes the ground state's density of states at the Fermi level from 0.15 to 0.20 per eV per atom."]}, "run_times": {"this_property": ["Our DFT code, r²SCAN+rVV10 single point with density of states (8 atoms, 200 k-points, 1,200-point k-mesh for the density of states, spin-polarised): 7.9 min on 16 vCPUs (Intel Xeon)."]}}